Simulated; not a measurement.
{"material": "amorphous Zn₅₀Ga₂₃Sn₁₅W₁₂ oxide", "nominal_atomic_percent": {"Ga": 9.18, "O": 60.08, "Sn": 5.99, "W": 4.79, "Zn": 19.96}, "how_its_cells_were_made": "The learned potential PET-MAD-S 1.6 cooled 6 melts of about 100 atoms (starting temperature 2900 to 3300 K) at 63 to 73 K/ps, with its pressure corrected to DFT's, to 45% of their starting temperature, and then to 300 K in a few ps. VASP, in r²SCAN+rVV10 without spin, then relaxed each glass's atoms and volume at 0 K. Springs kept the hot anions from pairing. So fast a quench leaves more disorder than a real glass has, and the composition may really crystallise or unmix.", "cell": "Number 3 of 6. One cell's values scatter about the glass's.", "atoms_in_the_cell": {"Ga": 10, "O": 59, "Sn": 6, "W": 4, "Zn": 20}, "structure": {"method": "A learned potential's quench, last relaxed in r²SCAN+rVV10 by our DFT code.", "cubic_cell_side_angstrom": 10.727, "positions_angstrom": {"Ga": [[2.13, 8.76, 10.27], [3.62, 8.49, 4.24], [6.37, 9.43, 9.51], [4.66, 9.55, 1.36], [6.03, 6.3, 3.73], [1.57, 5.96, 9.7], [8.73, 8.74, 7.43], [4.36, 6.78, 8.81], [4.52, 4.13, 10.04], [3.38, 6.74, 1.72]], "O": [[2.23, 2.84, 2.41], [9.69, 9.35, 1.66], [10.6, 4.07, 0.39], [5.07, 3.33, 0.88], [8.06, 5.37, 8.15], [4.47, 0.5, 0.76], [6.62, 5.05, 4.99], [1.68, 10.06, 1.13], [4.51, 3.7, 3.72], [6.29, 1.66, 2.97], [0.81, 2.66, 4.88], [1.16, 10.14, 6.87], [10.72, 6.32, 2.38], [1.94, 4.94, 3.75], [7.97, 3.43, 10.37], [0.12, 5.17, 8.84], [8.89, 9.9, 5.98], [7.38, 7.8, 6.33], [7.31, 4.08, 2.43], [3.68, 9.26, 5.87], [2.57, 7.43, 8.82], [3.61, 8.22, 0.59], [0.86, 10.59, 3.81], [10.19, 1.5, 9.29], [5.73, 0.34, 8.92], [10.16, 5.46, 5.25], [5.16, 6.43, 2.12], [7.55, 1.79, 7.82], [3.18, 1.5, 4.7], [4.61, 9.62, 3.17], [2.42, 7.6, 3.13], [8.41, 6.41, 0.63], [0.75, 7.55, 10.5], [3.98, 1.28, 7.34], [10.03, 3.99, 3.13], [2.37, 5.49, 0.8], [7.73, 6.97, 3.38], [8.48, 2.57, 4.71], [4.81, 7.16, 4.78], [3.24, 2.51, 9.9], [8.14, 9.54, 8.97], [9.73, 3.57, 6.81], [6.35, 8.95, 0.6], [10.21, 7.72, 7.53], [3.09, 4.0, 5.98], [3.06, 4.92, 8.91], [1.93, 6.97, 5.84], [5.84, 2.49, 5.86], [10.31, 8.26, 4.41], [6.12, 10.57, 6.09], [5.32, 8.37, 8.54], [10.46, 1.38, 1.72], [5.24, 5.87, 10.14], [7.56, 9.85, 3.44], [1.49, 2.28, 7.63], [7.83, 0.92, 0.5], [2.36, 10.24, 9.28], [5.29, 3.34, 8.42], [4.93, 6.21, 7.18]], "Sn": [[0.81, 6.68, 4.22], [0.96, 4.47, 1.96], [6.85, 2.56, 1.15], [6.62, 3.25, 4.17], [3.21, 3.14, 7.89], [8.33, 8.46, 4.58]], "W": [[2.9, 3.19, 4.25], [10.0, 3.53, 5.0], [5.9, 1.25, 7.17], [0.31, 10.5, 2.13]], "Zn": [[5.95, 0.04, 4.0], [9.83, 5.83, 7.24], [7.77, 10.03, 1.56], [8.75, 5.46, 2.46], [6.79, 5.87, 6.79], [3.51, 2.11, 1.17], [3.87, 0.63, 9.61], [8.42, 0.75, 9.24], [7.27, 3.65, 8.5], [9.12, 5.16, 10.03], [3.55, 5.94, 5.91], [6.48, 6.72, 0.66], [10.0, 7.51, 0.95], [1.42, 8.21, 7.28], [10.7, 10.03, 5.42], [0.04, 3.24, 8.41], [5.32, 8.37, 6.57], [0.98, 0.57, 8.48], [9.72, 2.39, 0.24], [2.79, 0.2, 6.16]]}}, "density": {"method": "The volume that VASP's r²SCAN+rVV10 gave after the learned potential's quench.", "known_error": "It was 4% from the measured density (root mean square) in 45 oxide glasses and dense films.", "g_per_cm3": 5.91}, "thermal_conductivity": {"method": "Calculated by the harmonic theory of Allen and Feldman, in r²SCAN+rVV10 without spin, by our plane-wave PAW DFT code. That relaxed the cell's atoms again at its volume, to 0.003 eV/Å, and found its force constants by perturbation theory, at 500 eV and Γ. They were interpolated to 4×4×4 wavevectors, with the long-ranged forces of the Born charges. A mode's diffusivity sums its couplings to the others by the heat flux, and we gave that sum's delta function a Gaussian's standard deviation of 1 meV, which is four spacings of the lower half of the modes. The modes have Bose–Einstein statistics, and the structure is frozen at every temperature. Anharmonicity, the long free paths of sound waves, any electrons' heat and a film's interfaces are left out.", "known_error": "It usually reads low, and it failed its check on films. For about 55 bulk oxide glasses at room temperature, it gave a median 0.8 of the measured value, and 0.65 to 1.1 for eight in ten. About a quarter of those were measured as diffusivities, which we multiplied by our own heat capacities. For 19 oxide and nitride films the median was 0.8 too, but that range was 0.5 to 1.6, and it predicted the changes between one laboratory's films no better than assuming none. In–Zn and In–Ga–Zn oxides read 0.45 to 0.75, and no oxide of Hf or Zr could be checked. Other temperatures are nearly unchecked, and the cold values can be much lower still, as Si₃N₄'s was at 100 K.", "at_300_k_w_per_m_k": 0.712, "along_x_y_and_z_at_300_k_w_per_m_k": [0.726, 0.675, 0.735], "by_temperature_w_per_m_k": {"100 K": 0.417, "150 K": 0.538, "200 K": 0.618, "250 K": 0.673, "300 K": 0.712, "400 K": 0.76, "500 K": 0.787, "600 K": 0.803}}, "dielectric_response": {"method": "Perturbation theory in r²SCAN+rVV10 by our DFT code, on a shifted 2×2×2 mesh, with the ions' part from the harmonic modes at Γ. One soft mode can dominate that part in a cell.", "known_error": "These weren't themselves checked against measurements. In 356 oxide cells both constants were a median 2% above those of a method in VASP, whose static constant erred by about 25% against measured oxides. That one was 1.6 to 1.8 times too high for five of nine films with much La or Zr, and only 0.4 to 0.6 of the four highest measured constants, those of Nb₂O₅, SrTa₂O₆, LaLuO₃ and a bismuth borate.", "electronic_dielectric_constant": 3.97, "static_dielectric_constant": 13.0, "mean_born_charges_e": {"Ga": 2.94, "O": -2.01, "Sn": 4.02, "W": 5.26, "Zn": 2.21}}, "run_times": ["r²SCAN+rVV10 relaxation, perturbation theory with a field and Allen–Feldman sums in our DFT code (99 atoms): 645 s on 16 vCPUs (AMD EPYC)."]}